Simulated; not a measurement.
{"formula": "MgGe2", "space_group": "R-3m", "property": "optical response and colour of a metal", "method": {"name": "r²SCAN", "program": "dft", "known_error": "In our tests on 21 metals, its reflectance near 633 nm missed the measured one by 4 percentage points in the median, but by 19 to 28 in copper, TiN and AuAl₂, and in an earlier test by 38 in VN."}, "notes": ["The spectrum is that of independent particles, without local fields or spin–orbit coupling. The free electrons' damping isn't calculated, but taken as 0.1 eV. The transitions between bands are smeared by 0.1 eV, and their lifetimes, which would smooth peaks and dips, are left out.", "A reflectance is a flat surface's at normal incidence, and the colour is that of its mirror reflection in daylight. They and ε are means over polarisations. The film is free-standing and has that mean ε, and the sunlight is AM1.5G. The sphere is far smaller than the wavelength, and a value for a range is a mean over photon energy.", "The lowest plasmon is taken as the first energy at which ε₁ rises through zero with an ε₂ under 2, or under 5 if that zero is sharp. The strongest peak of energy loss can lie far higher. Over 8 eV ε₁ often grazes zero, so the plasmon can be many eV wide, and another zero could have counted. Its energy hasn't been tested against measurement."], "caution": "The crystal's structure or ground state is in some doubt; see the notes after the results.", "structure": {"cell": {"a": 3.919, "c": 14.026}, "sites": [["Mg", "3a", 0, 0, 0], ["Ge", "6c", 0, 0, 0.208]], "relaxed_in": "r²SCAN", "starting_structure": "a guess, made by putting other elements into another crystal's structure, and relaxing or resizing it with learned potentials"}, "values": {"unscreened_plasma_energy_of_free_electrons_eV": 4.37, "least_unscreened_plasma_energy_over_polarisations_eV": 3.74, "polarisation_of_plasmon_and_onset": "along c", "lowest_plasmon_eV": 15.74, "interband_onset_eV": 0.41, "reflectance_percent": {"450 nm": 50, "550 nm": 47, "633 nm": 43, "650 nm": 43}, "permittivity_at_633_nm": {"ε1": 16, "ε2": 13}, "interband_ε2": {"0.5 eV": 0.66, "0.75 eV": 1.4, "1 eV": 5.1, "1.25 eV": 8.5, "1.5 eV": 9.9, "2 eV": 13, "3 eV": 32, "5 eV": 7.5}, "colour_CIELAB": {"L*": 74, "a*": -2, "b*": -5, "C*": 5}, "sunlight_absorbed_by_an_opaque_piece_percent": 53, "daylight_through_a_10_nm_film_percent": 23, "width_of_hyperbolic_range_eV": 0.14, "absorption_of_a_small_sphere_in_water_um2_per_um3": {"400 to 700 nm": 6.9, "700 to 1350 nm": 5.4}, "mean_interband_ε2_from_800_to_2500_nm": 5.2}, "ground_state": {"method": "r²SCAN", "program": "dft", "energy_above_hull_meV_per_atom": 127, "magnetic_order": "none"}, "notes_on_the_results": {"notes": ["The free electrons' plasma energy is 4.37 eV (3.7 across c and 5.4 along c). The plasmon is given for light polarised along c, where the crystal conducts best. That polarisation's ε₁ first rises through zero at 1.30 eV, but with an ε₂ of 10 that is too damped to count as a plasmon. The lowest zero that is sharp, or has little loss, is the plasmon at 15.74 eV. By axis, the lowest plasmons are: 0.75 eV across c and none under 8 eV (a zero at 1.30 eV is too damped) along c.", "Up to 8 eV, the mean ε₂ of the transitions between bands has a local peak of 34 at 3.1 eV. For light polarised along c, the ε₂ of the transitions between bands first reaches 1 at 0.41 eV. A clear window, in which it stays under 1 just above the plasmon, is looked for only where the plasmon lies under 5 eV.", "At 633 nm, by axis, ε is 20 + 15i across c and 9.0 + 9.3i along c. Depending on the polarisation, it reflects 47% across c and 36% along c, a contrast of 11 points.", "Between 0.5 and 5 eV, a small sphere of it in water absorbs with its most prominent peak at 0.72 eV, where its cross-section for each volume is 11 μm² per μm³ and ε is −2.7 + 4.8i for the polarisation that absorbs most. By 5 eV that cross-section has risen further, to 48. The sphere's plasmon needs ε₁ near −3.5 and a small ε₂.", "From 0.83 eV to 0.97 eV the crystal is hyperbolic: ε₁ is negative for one polarisation and positive for another, and in both larger in size than ε₂. The loss matters least at 0.92 eV, where ε is 9.6 + 5.0i across c and −12 + 6.1i along c. Its lower end is set by the positive ε₁, and just beyond it ε is 4.3 + 4.5i across c. Its upper end is set by the negative ε₁, and just beyond it ε is −7.2 + 7.3i along c.", "The remaining notes are on the crystal's structure and ground state.", "Learned potentials relaxed some other structures of this formula and put them higher, and DFT didn't calculate them, so one may still be lower."]}, "run_times": {"this_property": ["r²SCAN single point with independent-particle optics (3 atoms, 1,323 k-points, 19 empty bands): 7.8 min on 4 vCPUs (AMD EPYC)."]}}